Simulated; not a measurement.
{"formula": "Sc5CuGa4", "space_group": "P4/mmm", "property": "optical response and colour of a metal", "method": {"name": "r²SCAN", "program": "dft", "known_error": "In our tests on 21 metals, its reflectance near 633 nm missed the measured one by 4 percentage points in the median, but by 19 to 28 in copper, TiN and AuAl₂, and in an earlier test by 38 in VN."}, "notes": ["The spectrum is that of independent particles, without local fields or spin–orbit coupling. The free electrons' damping isn't calculated, but taken as 0.1 eV. The transitions between bands are smeared by 0.1 eV, and their lifetimes, which would smooth peaks and dips, are left out.", "A reflectance is a flat surface's at normal incidence, and the colour is that of its mirror reflection in daylight. They and ε are means over polarisations. The film is free-standing and has that mean ε, and the sunlight is AM1.5G. The sphere is far smaller than the wavelength, and a value for a range is a mean over photon energy.", "The lowest plasmon is taken as the first energy at which ε₁ rises through zero with an ε₂ under 2, or under 5 if that zero is sharp. The strongest peak of energy loss can lie far higher. Over 8 eV ε₁ often grazes zero, so the plasmon can be many eV wide, and another zero could have counted. Its energy hasn't been tested against measurement."], "values": {"unscreened_plasma_energy_of_free_electrons_eV": 3.06, "least_unscreened_plasma_energy_over_polarisations_eV": 2.24, "polarisation_of_plasmon_and_onset": "across c", "lowest_plasmon_eV": 14.08, "interband_onset_eV": null, "reflectance_percent": {"450 nm": 53, "550 nm": 54, "633 nm": 54, "650 nm": 55}, "permittivity_at_633_nm": {"ε1": 1.6, "ε2": 22}, "interband_ε2": {"0.5 eV": 33, "0.75 eV": 28, "1 eV": 32, "1.25 eV": 32, "1.5 eV": 27, "2 eV": 22, "3 eV": 16, "5 eV": 9.2}, "colour_CIELAB": {"L*": 78, "a*": 0, "b*": 1, "C*": 1}, "sunlight_absorbed_by_an_opaque_piece_percent": 44, "daylight_through_a_10_nm_film_percent": 21, "width_of_hyperbolic_range_eV": 0.0, "absorption_of_a_small_sphere_in_water_um2_per_um3": {"400 to 700 nm": 14, "700 to 1350 nm": 4.5}, "mean_interband_ε2_from_800_to_2500_nm": 30}, "structure": {"cell": {"a": 3.221, "c": 17.657}, "sites": [["Sc", "1a", 0, 0, 0], ["Sc", "2g", 0, 0, 0.2057], ["Sc", "2g", 0, 0, 0.4088], ["Cu", "1d", 0.5, 0.5, 0.5], ["Ga", "2h", 0.5, 0.5, 0.1029], ["Ga", "2h", 0.5, 0.5, 0.3086]], "relaxed_in": "r²SCAN", "starting_structure": "a calculated one from the Alexandria database"}, "ground_state": {"method": "r²SCAN", "program": "dft", "energy_above_hull_meV_per_atom": 59, "magnetic_order": "none"}, "notes_on_the_results": {"notes": ["The free electrons' plasma energy is 3.06 eV (3.4 across c and 2.2 along c). The plasmon is given for light polarised across c, where the crystal conducts best. That polarisation's ε₁ first rises through zero at 0.65 eV, but with an ε₂ of 28 that is too damped to count as a plasmon. The lowest zero that is sharp, or has little loss, is the plasmon at 14.08 eV.", "Up to 8 eV, the mean ε₂ of the transitions between bands has a local peak of 12 at 5.4 eV. For light polarised across c, the ε₂ of the transitions between bands is already over 1 at 0.3 eV, the lowest energy that is looked at, so no onset is given. A clear window, in which it stays under 1 just above the plasmon, is looked for only where the plasmon lies under 5 eV.", "At 633 nm, by axis, ε is 2.8 + 24i across c and −0.74 + 18i along c. Depending on the polarisation, it reflects 55% across c and 53% along c, a contrast of 2 points.", "The absorption of a small sphere of it in water has no strong, clear peak between 0.5 and 5 eV, but rises to 51 μm² per μm³ by 5 eV. The sphere's plasmon needs ε₁ near −3.5 and a small ε₂.", "From 1.43 eV to 2.06 eV, ε₁ is negative for one polarisation and positive for another, and that is the widest of several such stretches. But to count as hyperbolic it has to be larger in size than ε₂ in both, and no such range is 0.05 eV wide. Within that stretch it comes nearest at 1.72 eV, where ε is 5.5 + 26i across c and −2.6 + 22i along c."]}, "run_times": {"this_property": ["r²SCAN single point with independent-particle optics (10 atoms, 392 k-points, 145 bands, k·p interpolation between the k-points): 2.0 min on 4 vCPUs (AMD EPYC)."]}}